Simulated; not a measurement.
{"formula": "AgGaGe2Se6", "space_group": "Cc", "property": "effective masses", "method": {"name": "r²SCAN+rVV10 without spin–orbit coupling or phonons, as the bare bands' conductivity masses, averaged over each edge's carriers at 300 K", "program": "The DFT code and BoltzTraP2 26.3.1", "known_error": "We have no test on bands as narrow as its holes', whose masses depend strongly on the functional, and whose real carriers often hop as small polarons, while in our tests the electrons' masses of 12 semiconductors were 8% off HSE06's."}, "notes": ["A carrier's mass is the harmonic mean over directions.", "The distance to the next band is the least at one k-point, among the states within 0.1 eV of the edge.", "Coordinates of k are in the reciprocal axes of the conventional cell.", "The remaining notes are on the crystal's structure and ground state.", "r²SCAN+rVV10 puts Cu's and Ag's filled d levels too high, so such a compound's gap is typically 0.6 to 1.1 eV too narrow, and can close."], "values": {"electron_mass_mₑ": 1.3, "electron_masses_by_direction_mₑ": {"along b": 0.98, "at 4° from c": 1.4, "at 4° from the normal to the bc plane": 1.9}, "electron_density_of_states_mass_mₑ": 2.0, "effective_density_of_conduction_states_at_300_K_per_cm3": 7e+19, "conduction_bottom_at": "Γ", "distance_to_the_next_conduction_band_eV": 0.15, "hole_mass_mₑ": 5.4, "hole_masses_by_direction_mₑ": {"at 18° from a": 4.3, "along b": 6.0, "at 18° from the normal to the ab plane": 6.3}, "hole_density_of_states_mass_mₑ": 9.6, "effective_density_of_valence_states_at_300_K_per_cm3": 7.4e+20, "valence_top_at": "near k = (0.2, 0.69, −0.47)", "distance_to_the_next_valence_band_eV": 0.0}, "structure": {"cell": {"a": 7.082, "b": 12.44, "c": 12.41, "beta": 105.43}, "sites": [["Ag", "4a", 0, 0.2055, 0], ["Ga", "4a", 0.0618, 0.124, 0.5853], ["Ge", "4a", 0.2207, 0.0035, 0.8574], ["Ge", "4a", 0.4325, 0.2552, 0.8046], ["Se", "4a", 0.0198, 0.4276, 0.3353], ["Se", "4a", 0.2361, 0.0324, 0.0468], ["Se", "4a", 0.24, 0.2927, 0.6218], ["Se", "4a", 0.2572, 0.1819, 0.3164], ["Se", "4a", 0.2788, 0.3369, 0.932], ["Se", "4a", 0.4339, 0.4259, 0.2388]], "relaxed_in": "r²SCAN+rVV10", "starting_structure": "a calculated one from the Materials Project"}, "ground_state": {"method": "r²SCAN+rVV10", "program": "dft", "energy_above_hull_meV_per_atom": 18, "magnetic_order": "none"}, "run_times": {"this_property": ["r²SCAN+rVV10 single point with band energies, 6 runs (20 atoms, 24 k-points): from 25 s (bands at 34 k-points) to 2.6 min (bands at 320 k-points) on 16 vCPUs (AMD EPYC), summing to 11 min.", "r²SCAN+rVV10 single point with band energies (20 atoms, 24 k-points, bands at 1 k-point): 28 s on 4 vCPUs (AMD EPYC).", "BoltzTraP2, band interpolation and Boltzmann transport (20 atoms, 6 bands, 661 irreducible k-points): 15 s on 4 vCPUs (AMD EPYC).", "Together these used 2.9 vCPU-hours."]}}